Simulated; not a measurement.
{"formula": "W", "space_group": "Im-3m", "property": "the elastic constants, and the bulk, shear and Young's moduli", "method": {"name": "small strains, starting from the crystal as relaxed in RPBE", "program": "our DFT code", "run_in": "RPBE", "as_run": ["Our DFT code strained the relaxed crystal, in RPBE."], "in_general": "The cell is strained slightly along each independent direction, its atoms are relaxed, and the elastic constants are read from the stresses, in the ground state's own method and magnetic order. The moduli are Hill's means for a dense polycrystal at 0 K. They say how a perfect crystal gives at first, and nothing of when it yields or breaks. Our DFT code, VASP or ABINIT gives the forces and stresses, and our own scripts fit the constants to them. Outside our DFT code they also relax the atoms, and they correct VASP's stress for its cutoff."}, "notes": ["Our DFT code strained the relaxed crystal, in RPBE."], "values": {"bulk_modulus_in_GPa": 295, "shear_modulus_in_GPa": 147, "Young's_modulus_in_GPa": 379}, "structure": {"cell": {"a": 3.197}, "sites": [["W", "2a", 0, 0, 0]], "relaxed_in": "RPBE", "starting_structure": "a measured one from the Crystallography Open Database"}, "notes_on_the_results": {"notes": ["Elastic constants in GPa (atoms relaxed under strains of about 2%): C₁₁ = 506, C₁₂ = 190, C₄₄ = 141.", "A polycrystal, by Hill's mean: bulk modulus 295 GPa, shear modulus 147 GPa, Young's modulus 379 GPa, Poisson's ratio 0.29."]}, "run_times": {"this_calculation": ["Our DFT code, RPBE relaxation in a fixed cell for the elastic constants, 2 runs (1 atom, 29×29×29 k-mesh, 1 step): 5 to 6 s each on 4 vCPUs (AMD EPYC)."]}}